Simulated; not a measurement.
{"formula": "PdBr2", "space_group": "C2/c", "property": "lattice thermal conductivity", "of": {"temperature_K": 600}, "method": {"name": "the phonons' Boltzmann equation with three-phonon, four-phonon and isotope scattering, and wave-like tunnelling between branches, on forces from r²SCAN+rVV10", "program": "The DFT code, phono3py 4.13 and FourPhonon 1.3, with our own scripts for the force constants", "known_error": "In our test of r²SCAN+rVV10 near 300 K on 14 crystals of layers or chains, and none of molecules, it was typically a factor of 1.4 from the measured value, and mostly too high."}, "notes": ["The conductivity is a mean over directions, for the perfect lattice as it is at 0 K, whether or not that survives to this temperature.", "The force constants were fitted to the forces in 244 randomly displaced supercells, with Born charges found by perturbation theory with r²SCAN.", "Across weak bonds the value is the least sure: in three layered crystals, other random supercells moved it by 11 to 24%, and the ratio of the best direction to the worst by up to 37%.", "The strongest bonds set the cubic forces' share, which says little of a loosely held atom.", "The carriers' medians are weighted by the heat that each mode carries, and that of the free path needn't be the product of the other two. These medians follow whichever modes still carry the heat, so more scattering can raise them.", "The carriers' speed along a direction is only its part that way, and the figures that name no direction are of the mean.", "Branches are counted from the lowest at each wavevector.", "The phonons' mesh has 2,090 wavevectors, and a listed mode's share of the heat is that of all its equivalent wavevectors together. The modes nearest Γ also stand for the longer waves that the mesh misses, so their shares, and those of the lowest frequencies, depend on the mesh. The four-phonon rates are sampled at random, so the lifetime and share of a mode that is scattered mostly that way can be far off.", "Tunnelling between branches is in the conductivity, and is left out of the shares of the heat and of the medians.", "Wavevectors q are in the reciprocal axes of the conventional cell.", "The remaining notes are on the crystal's structure and ground state.", "A real form can lie above another if it is made at high pressure or temperature. DFT can also misrank two forms, as r²SCAN puts rutile above anatase, and hcp Co above bcc."], "caution": "Some of these results are doubtful; see the notes after them.", "values": {"conductivity_W_per_m_K": 0.81, "conductivity_by_axis_W_per_m_K": {"a": 0.38, "b": 0.33, "c": 1.8}, "principal_conductivities_W_per_m_K": [0.33, 0.33, 1.8], "isotopically_pure_conductivity_W_per_m_K": 0.82, "conductivity_in_100_nm_grains_W_per_m_K": 0.77, "conductivity_by_axis_within_one_100_nm_grain_W_per_m_K": {"a": 0.35, "b": 0.31, "c": 1.7}, "frequency_below_which_heat_is_carried_in_100_nm_grains_cm-1": {"50%": 71, "90%": 112}, "percent_of_heat_by_the_lowest_three_branches_in_100_nm_grains": 43, "lattice_thermal_diffusivity_mm2_per_s": 0.53, "isochoric_heat_capacity_MJ_per_m3_K": 1.53, "heat_carriers": {"median_free_path_nm": 3.6, "median_speed_km_per_s": 1.3, "median_lifetime_ps": 2.6, "percent_of_heat_capacity_that_carries_half_the_heat": 6.5}, "heat_carriers_along_the_best_direction": {"median_speed_km_per_s": 1.2, "median_lifetime_ps": 2.4, "percent_of_heat_capacity_that_carries_half_the_heat": 5.7}, "heat_carriers_along_the_worst_direction": {"median_speed_km_per_s": 0.88, "median_lifetime_ps": 4.8, "percent_of_heat_capacity_that_carries_half_the_heat": 0.67}, "frequency_below_which_heat_is_carried_cm-1": {"50%": 70, "90%": 111}, "percent_of_heat_by_frequency_cm-1": {"0 to 20": 17, "20 to 40": 26, "40 to 60": 6, "60 to 80": 9, "80 to 100": 25, "100 to 120": 11, "120 to 140": 2, "over 140": 5}, "percent_of_heat_by_branch": {"1": 16, "2": 16, "3": 13, "4": 4, "5": 7, "6": 4, "7 to 18": 40}, "modes_that_carry_the_most_heat": [{"branch": 3, "at": "q = (0, 1/19, 1/11)", "equivalent_wavevectors": 4, "frequency_cm-1": 15, "speed_km_per_s": 2.4, "lifetime_ps": 14, "percent_of_heat": 0.9}, {"branch": 3, "at": "q = (1/5, 1/19, 0)", "equivalent_wavevectors": 4, "frequency_cm-1": 13, "speed_km_per_s": 2.0, "lifetime_ps": 16, "percent_of_heat": 0.8}, {"branch": 3, "at": "q = (0, 0, 1/11)", "equivalent_wavevectors": 2, "frequency_cm-1": 13, "speed_km_per_s": 2.7, "lifetime_ps": 16, "percent_of_heat": 0.7}, {"branch": 3, "at": "q = (1/5, 0, 0)", "equivalent_wavevectors": 2, "frequency_cm-1": 12, "speed_km_per_s": 2.3, "lifetime_ps": 14, "percent_of_heat": 0.5}, {"branch": 3, "at": "q = (0, 1/19, 0)", "equivalent_wavevectors": 2, "frequency_cm-1": 9, "speed_km_per_s": 1.9, "lifetime_ps": 24, "percent_of_heat": 0.5}, {"branch": 2, "at": "q = (1/5, 0, −1/11)", "equivalent_wavevectors": 2, "frequency_cm-1": 10, "speed_km_per_s": 1.5, "lifetime_ps": 30, "percent_of_heat": 0.5}, {"branch": 3, "at": "q = (1/5, 1/19, 1/11)", "equivalent_wavevectors": 4, "frequency_cm-1": 21, "speed_km_per_s": 2.3, "lifetime_ps": 7.8, "percent_of_heat": 0.4}, {"branch": 2, "at": "q = (1/5, 1/19, −1/11)", "equivalent_wavevectors": 4, "frequency_cm-1": 10, "speed_km_per_s": 1.4, "lifetime_ps": 18, "percent_of_heat": 0.4}], "heat_capacity_weighted_anharmonic_linewidth_percent_of_frequency": 4.8, "that_linewidth_without_four_phonon_scattering_percent": 2.5, "cubic_forces_at_classical_thermal_displacements_percent_of_harmonic": 28, "four_phonon_percent_of_heat_carrying_phonons_scattering": 33, "tunnelling_percent_of_conductivity": 11}, "structure": {"cell": {"a": 12.845, "b": 3.918, "c": 6.519, "beta": 101.43}, "sites": [["Pd", "4a", 0, 0, 0], ["Br", "8f", 0.1327, 0.188, 0.3019]], "relaxed_in": "r²SCAN+rVV10", "starting_structure": "a measured one from the Crystallography Open Database"}, "ground_state": {"method": "r²SCAN+rVV10", "program": "dft", "energy_above_hull_meV_per_atom": 21, "magnetic_order": "none"}, "notes_on_the_results": {"notes": ["The direction of the lowest principal value lies along the normal to b and c.", "The conductivity would be 59% higher without four-phonon scattering, and 4% lower in the relaxation-time approximation.", "Our own correction for the longest sound waves, which phono3py's mesh samples poorly, gives 3% of the conductivity.", "The grains' walls are taken to scatter every phonon. The conductivity in grains includes 0.09 W/(m K) of tunnelling, which was calculated again with the walls' scattering added to the modes' widths. The values by axis within one grain include tunnelling.", "Tunnelling isn't calculated again for the mean values without four-phonon scattering and with one isotope of each element, but is held at 0.09 W/(m K).", "By the fitted force constants, the lowest optical mode at Γ is 28 cm⁻¹, moving the atoms mostly along b, with 100% of its kinetic energy on Br; and the lowest mode of the waves that double the cell, at the zone-boundary point q = (1, 0, 0), is 16 cm⁻¹, moving the atoms mostly along b, with 100% of its kinetic energy on Br. Under 40 cm⁻¹ the fit can be off by tens of cm⁻¹, and can hide a weak instability. A mode can be low because its atoms are heavy, so these shares needn't show which atom is held most loosely.", "At 600 K its phonons are strongly damped. Heat then also shifts their frequencies, which is left out, and can change the value by a third or more.", "A separate calculation of its harmonic spectrum, by frozen waves, found no imaginary mode at its own wavevectors.", "The remaining notes are on the crystal's structure and ground state.", "The crystal lies 21 meV per atom above another structure of this formula, one built by analogy with a form of PdI₂, in space group P2_1/c.", "In our tests on compounds of Rh, Ir, Pd, Pt or Au with oxygen or a halogen, so narrow a gap in r²SCAN+rVV10 was typically 45 to 65% narrower than HSE06's, which may itself be too wide."]}, "run_times": {"this_property": ["Drawing of randomly displaced supercells: 1 s on 4 vCPUs (Intel Xeon).", "r²SCAN+rVV10 single point, 118 runs: from 6 s (30 atoms, 10 k-points) to 19 s (30 atoms, 3×3×3 k-mesh) on 16 vCPUs, summing to 17 min.", "r²SCAN+rVV10 single point, 130 runs: from 6 s (18 atoms, 12 k-points) to 22 s (24 atoms, 12 k-points) on 4 vCPUs (AMD EPYC), summing to 31 min.", "r²SCAN DFPT permittivity and Born charges with their ground state (6 atoms, 128 k-points, further k-points of its own for the field's response): 16 s on 16 vCPUs (AMD EPYC).", "phono3py and FourPhonon, phonon Boltzmann transport with three-phonon scattering and randomly sampled four-phonon processes, after a fit of force constants to given forces (6 atoms, 2,090 three-phonon q-points): 4.8 min on 16 vCPUs (AMD EPYC).", "Together these used 8.0 vCPU-hours."]}}